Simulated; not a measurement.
{"formula": "Ir2PtB2", "space_group": "I4/mmm", "property": "relaxed structure and formation energy", "method": {"name": "r²SCAN", "program": "our DFT code", "known_error": "On alloys and other crystals with few anions or none in our tests, it missed measured formation enthalpies by 0.05 eV per atom and volumes by 1.5% on average. Its competing phases and elements may have used any of our builds. Put on one zero, their energies agreed within 0.13 meV per atom in nine of ten, but about one magnetic run in fifty ended in another state."}, "notes": ["A learned potential took the relaxation's first steps, and DFT finished it. No distortion of lower symmetry was looked for, except any that an order of spins or orbitals brings, so the crystal may be unstable against one.", "The values with spin–orbit coupling rest on a further run, with no atom moved. All the others leave it out. In our tests on six compounds, our DFT code and VASP differed by 0.01 eV per atom on average in the coupling's effect on the formation energy.", "The hull is built from a list of measured and predicted phases of these elements, in the same method. Most of those were relaxed by a learned potential and then loosely by DFT, which in a few left the potential's cell as it was.", "In our tests the cohesive energies of 22 transition metals missed by 0.4 eV per atom on average, and a compound carries its elements' errors in proportion.", "The states at the Fermi level are averaged over about 0.1 eV.", "The formation energy is relative to fcc Ir, fcc Pt and α-rhombohedral B.", "Our list of phases has no other structure of this formula, so none was compared."], "values": {"formation_energy_eV_per_atom": -0.213, "energy_above_hull_meV_per_atom": 64, "cohesive_energy_eV_per_atom": 6.67, "band_gap_eV": 0.0, "states_at_fermi_level_per_eV_per_atom": 0.39, "unenhanced_sommerfeld_coefficient_mJ_per_K2_per_mol_of_atoms": 0.91, "density_g_per_cm3": 17.16, "volume_Å3_per_atom": 11.63, "magnetic_order": "none", "formation_energy_with_spin_orbit_eV_per_atom": -0.2, "band_gap_with_spin_orbit_eV": 0.0, "states_at_fermi_level_with_spin_orbit_per_eV_per_atom": 0.4, "dimensions_of_bonding": 3, "is_polar": false, "nearest_neighbours_Å": {"B–B": 2.01, "Ir–B": 2.12, "Pt–Pt": 2.84}, "neighbours": {"Ir": "4 B at 2.12 Å, 4 Ir at 2.84 Å and 4 Pt at 2.86 Å", "Pt": "4 Pt at 2.84 Å and 8 Ir at 2.86 Å [cuboctahedron]", "B": "4 B at 2.01 Å and 4 Ir at 2.12 Å"}, "lowest_mixture_of_other_formulas": [{"formula": "IrPtB", "space_group": "Fddd", "share_of_atoms": 0.6, "formation_energy_eV_per_atom": -0.289, "structure_is_from": "our own calculations"}, {"formula": "IrB", "space_group": "Cmcm", "share_of_atoms": 0.4, "formation_energy_eV_per_atom": -0.26, "structure_is_by_analogy": true}], "energy_above_that_mixture_meV_per_atom": 64}, "structure": {"cell": {"a": 2.843, "c": 14.392}, "sites": [["Ir", "4e", 0, 0, 0.3588], ["Pt", "2a", 0, 0, 0], ["B", "4d", 0, 0.5, 0.25]], "relaxed_in": "r²SCAN", "before_relaxation": {"source": "a calculated one from the Alexandria database", "space_group": "I4/mmm", "cell": {"a": 2.863, "c": 14.502}, "sites": [["Ir", "4e", 0, 0, 0.359], ["Pt", "2a", 0, 0, 0], ["B", "4d", 0, 0.5, 0.25]]}}, "notes_on_the_results": {"notes": ["No lower state came from starting with parallel or opposed spins."]}, "run_times": {"relaxation_and_ground_state": ["The learned potential PET-MAD, first guess at the structure, which DFT may not use (5 atoms): 11 s on 4 vCPUs (AMD EPYC).", "Our DFT code, r²SCAN single point, 8 runs: from 5 s (5 atoms, 576 k-points, light settings) to 12 s (10 atoms, 288 k-points, spin-polarised, light settings) on 4 vCPUs (AMD EPYC), summing to 60 s.", "Our DFT code, r²SCAN single point (10 atoms, 288 k-points, spin-polarised, light settings): 5 s on 16 vCPUs (Intel Xeon).", "Our DFT code, r²SCAN relaxation (5 atoms, 675 k-points, 6 steps): 9 s on 4 vCPUs (AMD EPYC).", "Our DFT code, r²SCAN single point with band energies (5 atoms, 800 k-points, bands at 312 k-points): 5 s on 4 vCPUs (AMD EPYC).", "Our DFT code, r²SCAN single point with density of states (5 atoms, 288 k-points, 2,304-point k-mesh for the density of states): 11 s on 4 vCPUs (AMD EPYC).", "Our DFT code, r²SCAN+SOC single point with density of states (5 atoms, 288 k-points, 2,304-point k-mesh for the density of states): 10 s on 16 vCPUs (AMD EPYC).", "Together these used 10 vCPU-minutes."]}}